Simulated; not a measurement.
{"formula": "BaSrAu", "space_group": "I4mm", "property": "plasma frequency and Fermi velocity", "method": {"name": "r²SCAN+rVV10", "program": "The DFT code and BoltzTraP2 26.3.1", "known_error": "In our tests on 28 metals, its plasma frequencies missed the measured ones by 13% in the median and were mostly too high, most of all in the magnets Fe and FeSn, at 1.7 and 2.6 times the measured."}, "notes": ["BoltzTraP2 interpolated the bands from 98 irreducible k-points. The sums over the Fermi surface are at 300 K, without spin–orbit coupling. The plasma frequency is Drude's, unscreened. All electrons are taken to have one mean free path λ, which isn't calculated. Correlations that make electrons heavier are left out.", "These are the figures of the magnetic order that is given, and can change much with that order."], "caution": "The crystal's structure or ground state is in some doubt; see the notes after the results.", "values": {"plasma_frequency_eV": 3.28, "rms_fermi_velocity_1e5_m_per_s": 4.76, "resistivity_times_mean_free_path_1e-16_ohm_m2": 23.1, "lowest_plasma_frequency_eV": 2.97, "highest_plasma_frequency_eV": 3.42, "resistivity_times_mean_free_path_along_best_axis_1e-16_ohm_m2": 19.9, "resistivity_times_mean_free_path_along_worst_axis_1e-16_ohm_m2": 34.3}, "structure": {"cell": {"a": 3.934, "c": 14.633}, "sites": [["Ba", "2a", 0, 0, 0], ["Sr", "2a", 0, 0, 0.2513], ["Au", "2a", 0, 0, 0.6335]], "relaxed_in": "r²SCAN+rVV10", "starting_structure": "a calculated one from the Alexandria database"}, "ground_state": {"method": "r²SCAN+rVV10", "program": "dft", "energy_above_hull_meV_per_atom": null, "magnetic_order": "antiferromagnetic", "kind_of_order_is_decided_in_this_method": false}, "notes_on_the_results": {"notes": ["The plasma frequency is 3.42 eV in the ab plane and 2.97 along c, with a root mean square of 3.28. On their own k-mesh, these sums have 0.69 states per eV and atom at the Fermi level.", "The resistivity times λ is 19.9 × 10⁻¹⁶ Ω m² in the ab plane and 34.3 along c, with a harmonic mean of 23.1.", "The remaining notes are on the crystal's structure and ground state.", "The magnetic order is undecided, since the lowest states are too close to rank with confidence. The spin density's absolute value adds up to 0.41 μB per formula unit, and the moments within atomic spheres, without their signs, to 0.08. Before it's relaxed, this state lies 2.0 meV per atom below the one without spin, and 1.9 on a finer k-mesh. DFT often gives a metal weak moments that the real one lacks, so this one's may not be real.", "The lowest ferrimagnetic state lies 0.5 meV per atom above this one, with the full k-points and before either is relaxed.", "A further run with spin–orbit coupling ended with markedly other moments than the ground state's, which may or may not be the coupling's doing.", "The energy above the hull has no value, since the competing phases weren't searched for spins that no one atom holds, which could lower them too. The crystal's state without spin lies at least 26 meV per atom above the hull, by our list of measured and predicted phases in the same method, and perhaps much more. Another structure of this formula, one built by analogy with a form of SrCaAu, in space group Pbca, lies 15 meV per atom below the crystal's state without spin."]}, "run_times": {"this_property": ["r²SCAN+rVV10 single point with band energies, 3 runs (6 atoms, 972 k-points, spin-polarised): from 2.0 min (bands at 98 k-points) to 3.4 min (bands at 320 k-points) on 4 vCPUs (Intel Xeon), summing to 7.4 min.", "BoltzTraP2, band interpolation and Boltzmann transport, 2 runs (6 atoms, 10 bands): 6 s (98 irreducible k-points) and 7 s (45 irreducible k-points) on 4 vCPUs (AMD EPYC).", "Together these used 30 vCPU-minutes."]}}